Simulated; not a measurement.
{"formula": "Na2S", "space_group": "Fm-3m", "property": "the elastic constants, and the bulk, shear and Young's moduli, in HSE06", "method": {"name": "small strains in HSE06, starting from the crystal as relaxed in HSE06", "program": "dft", "run_in": "HSE06", "as_run": ["The DFT code strained the relaxed crystal in HSE06. Its stresses are corrected for a coarse k-mesh by runs of r²SCAN."], "in_general": "The crystal is relaxed in HSE06, with D3 dispersion if its ground state is in HSE06+D3 or has layers, chains or molecules, and strained slightly along each independent direction, in its magnetic order. Each cell's atoms are relaxed on a coarse k-mesh, and r²SCAN's change of stress on a fine one corrects for that, except in magnetic, correlated or nearly gapless insulators. The moduli are Hill's means at 0 K. The DFT code relaxes the crystal and each strained cell's atoms, and gives the stresses. Our own scripts combine them and fit the constants."}, "notes": ["The DFT code strained the relaxed crystal in HSE06. Its stresses are corrected for a coarse k-mesh by runs of r²SCAN."], "values": {"bulk_modulus_in_HSE06_in_GPa": 30, "shear_modulus_in_HSE06_in_GPa": 19, "Young's_modulus_in_HSE06_in_GPa": 48}, "structure": {"cell": {"a": 6.52}, "sites": [["Na", "8c", 0.25, 0.25, 0.25], ["S", "4a", 0, 0, 0]], "relaxed_in": "HSE06", "starting_structure": "a measured one from the Crystallography Open Database"}, "notes_on_the_results": {"notes": ["Elastic constants in GPa (atoms relaxed under strains of about 1%): C₁₁ = 57.3, C₁₂ = 16.7, C₄₄ = 18.6.", "A polycrystal, by Hill's mean: bulk modulus 30.2 GPa, shear modulus 19.3 GPa, Young's modulus 47.7 GPa, Poisson's ratio 0.24.", "Held at the hybrid's lattice and not its own, and with its atoms relaxed, r²SCAN gives a bulk modulus of 30.2 GPa and a shear modulus of 19.6 GPa."]}, "run_times": {"this_calculation": ["r²SCAN relaxation in a fixed cell for the elastic constants, 3 runs (3 atoms, 7×7×7 k-mesh): from 1 s (1 step) to 8 s (3 steps) on 4 vCPUs, summing to 14 s.", "HSE06 relaxation in a fixed cell for the elastic constants, 2 runs (3 atoms, 4×4×4 k-mesh, 1 step): 3 s each on 16 vCPUs (AMD EPYC).", "r²SCAN single point for the elastic constants, 4 runs (3 atoms): from 1 s (4×4×4 k-mesh) to 2 s (7×7×7 k-mesh) on 4 vCPUs (AMD EPYC), summing to 6 s.", "Together these used 2.9 vCPU-minutes."]}}